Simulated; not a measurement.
{"series": "On fluorinated bixbyite In₂O₃(111), with 3.4 F per nm², one In atom takes one dmae after another", "what_changes": "their number", "about": "These values are gathered from the members' own records, and the series may have further members that aren't given here. A pair of members is compared in the methods that have both. The methods disagree on it if two put it in opposite orders, each by more than any stated margin, and it's otherwise too close to tell if one is within that margin. Signs are counted likewise. A percentage is null where the mean size is within the margin. Agreement between methods doesn't show that they're right.", "quantities": [{"quantity": "the energy to take up the last ligand from its acid, in eV", "methods_and_checks": ["A model of a step in thermal atomic layer etching. Materials and reagents are varied systematically, so this pair needn't be a known or workable etch. Each value is the energy of its equation's right side less the left, so a large positive one is a very unfavourable step. What isn't in square brackets is a gas. Each gas is the one written molecule, though some would condense or form dimers, as those of Al and Ga do strongly. Plane-wave PAW DFT, with no zero-point terms. Learned potentials proposed the structures, r²SCAN+rVV10 converged them, and any other method is a single point on those. RPBE has no dispersion term, so can put a state that dispersion binds, as it does a large adsorbed molecule, far too high. This sort missed our check against the temperatures at which chlorosilanes and TiCl₄ begin to etch fluoride powders, which tests only an order. Over 17 cases, the energy of an atom's whole removal from one flat face in r²SCAN+rVV10 put 28 of 38 like pairs (74%) in the measured order, where the mark was 75% and chance gives 50%. Those cases rest on seven slabs, and no other ligand or sort of surface was tested. With two or more ligands on the atom, one search alone can miss a far lower form. "], "members": [{"member": "1", "note": "[surface] + Hdmae → [In with 1 dmae] + HF. dmae is 2-dimethylaminoethoxide.", "r²SCAN+rVV10": -0.72, "HSE06-D3(BJ)": -0.74, "rev-vdW-DF2": -0.62, "RPBE": 0.44, "ωB97M-V": -0.79}, {"member": "2", "note": "[In with 1 dmae] + Hdmae → [In with 2 dmae] + HF. With 2 dmae, 2 of the surface's own F have gone to new sites, and that state's energy includes this, on which the methods can differ much. dmae is 2-dimethylaminoethoxide. By a learned potential, the surface with 2 dmae on its In atom and 2 F fewer is metastable by about 0.2 eV.", "r²SCAN+rVV10": -0.39, "HSE06-D3(BJ)": -0.49, "rev-vdW-DF2": -0.17, "RPBE": 1.23, "ωB97M-V": -0.46}, {"member": "3", "note": "[In with 2 dmae] + Hdmae → [In with 3 dmae] + HF. With 2 dmae, 2 of the surface's own F have gone to new sites, and that state's energy includes this, on which the methods can differ much. With 3 dmae, 3 of the surface's own F have gone to new sites, and that state's energy includes this, on which the methods can differ much. dmae is 2-dimethylaminoethoxide. By a learned potential, the surface with 3 dmae on its In atom and 3 F fewer is metastable by about 0.7 eV.", "r²SCAN+rVV10": 0.13, "HSE06-D3(BJ)": -0.03, "ωB97M-V": 0.03}]}, {"quantity": "the energy for the atom to leave with its ligands, in eV", "methods_and_checks": ["A model of a step in thermal atomic layer etching. Materials and reagents are varied systematically, so this pair needn't be a known or workable etch. Each value is the energy of its equation's right side less the left, so a large positive one is a very unfavourable step. What isn't in square brackets is a gas. Each gas is the one written molecule, though some would condense or form dimers, as those of Al and Ga do strongly. Plane-wave PAW DFT, with no zero-point terms. Learned potentials proposed the structures, r²SCAN+rVV10 converged them, and any other method is a single point on those. RPBE has no dispersion term, so can put a state that dispersion binds, as it does a large adsorbed molecule, far too high. This sort missed our check against the temperatures at which chlorosilanes and TiCl₄ begin to etch fluoride powders, which tests only an order. Over 17 cases, the energy of an atom's whole removal from one flat face in r²SCAN+rVV10 put 28 of 38 like pairs (74%) in the measured order, where the mark was 75% and chance gives 50%. Those cases rest on seven slabs, and no other ligand or sort of surface was tested. With two or more ligands on the atom, one search alone can miss a far lower form. "], "members": [{"member": "1", "note": "[In with 1 dmae] → [vacancy] + InF₂(dmae).", "r²SCAN+rVV10": 6.46, "HSE06-D3(BJ)": 6.05, "rev-vdW-DF2": 5.36, "RPBE": 2.94, "ωB97M-V": 6.58}, {"member": "2", "note": "[In with 2 dmae] → [vacancy] + InF(dmae)₂. With 2 dmae, 2 of the surface's own F have gone to new sites, and that state's energy includes this, on which the methods can differ much. By a learned potential, the surface with 2 dmae on its In atom and 2 F fewer is metastable by about 0.2 eV.", "r²SCAN+rVV10": 6.38, "HSE06-D3(BJ)": 6.14, "rev-vdW-DF2": 5.16, "RPBE": 1.76, "ωB97M-V": 6.58}, {"member": "3", "note": "[In with 3 dmae] → [vacancy] + In(dmae)₃. With 3 dmae, 3 of the surface's own F have gone to new sites, and that state's energy includes this, on which the methods can differ much. By a learned potential, the surface with 3 dmae on its In atom and 3 F fewer is metastable by about 0.7 eV.", "r²SCAN+rVV10": 6.69, "HSE06-D3(BJ)": 6.63, "rev-vdW-DF2": 5.29, "ωB97M-V": 6.96}]}, {"quantity": "the energy of the whole removal from this site, in eV", "methods_and_checks": ["A model of a step in thermal atomic layer etching. Materials and reagents are varied systematically, so this pair needn't be a known or workable etch. Each value is the energy of its equation's right side less the left, so a large positive one is a very unfavourable step. What isn't in square brackets is a gas. Each gas is the one written molecule, though some would condense or form dimers, as those of Al and Ga do strongly. Plane-wave PAW DFT, with no zero-point terms. Learned potentials proposed the structures, r²SCAN+rVV10 converged them, and any other method is a single point on those. RPBE has no dispersion term, so can put a state that dispersion binds, as it does a large adsorbed molecule, far too high. This sort missed our check against the temperatures at which chlorosilanes and TiCl₄ begin to etch fluoride powders, which tests only an order. Over 17 cases, the energy of an atom's whole removal from one flat face in r²SCAN+rVV10 put 28 of 38 like pairs (74%) in the measured order, where the mark was 75% and chance gives 50%. Those cases rest on seven slabs, and no other ligand or sort of surface was tested. With two or more ligands on the atom, one search alone can miss a far lower form. "], "members": [{"member": "1", "note": "[surface] + Hdmae → [vacancy] + InF₂(dmae) + HF.", "r²SCAN+rVV10": 5.74, "HSE06-D3(BJ)": 5.31, "rev-vdW-DF2": 4.73, "RPBE": 3.38, "ωB97M-V": 5.79}, {"member": "2", "note": "[surface] + 2 Hdmae → [vacancy] + InF(dmae)₂ + 2 HF.", "r²SCAN+rVV10": 5.26, "HSE06-D3(BJ)": 4.91, "rev-vdW-DF2": 4.36, "RPBE": 3.42, "ωB97M-V": 5.33}, {"member": "3", "note": "[surface] + 3 Hdmae → [vacancy] + In(dmae)₃ + 3 HF.", "r²SCAN+rVV10": 5.7, "HSE06-D3(BJ)": 5.38, "rev-vdW-DF2": 4.81, "RPBE": 4.48, "ωB97M-V": 5.74}], "agreement": {"margin": 0.03, "all methods but RPBE": {"on_each_member's_sign": {"agree": 3, "disagree": 0}, "on_each_pair's_order": {"agree": 2, "disagree": 1}}, "all methods": {"on_each_member's_sign": {"agree": 3, "disagree": 0}, "on_each_pair's_order": {"agree": 1, "disagree": 2}}, "HSE06-D3(BJ) against r²SCAN+rVV10": {"on_each_member's_sign": {"agree": 3, "disagree": 0}, "on_each_pair's_order": {"agree": 2, "disagree": 1}, "mean_difference": -0.367, "mean_absolute_difference_as_percent_of_the_mean_size": 6.6, "mean_absolute_difference_in_changes_between_members_as_percent_of_their_mean_size": 22.9}, "rev-vdW-DF2 against r²SCAN+rVV10": {"on_each_member's_sign": {"agree": 3, "disagree": 0}, "on_each_pair's_order": {"agree": 2, "disagree": 1}, "mean_difference": -0.933, "mean_absolute_difference_as_percent_of_the_mean_size": 16.8, "mean_absolute_difference_in_changes_between_members_as_percent_of_their_mean_size": 25.0}, "ωB97M-V against r²SCAN+rVV10": {"on_each_member's_sign": {"agree": 3, "disagree": 0}, "on_each_pair's_order": {"agree": 3, "disagree": 0}, "mean_difference": 0.0533, "mean_absolute_difference_as_percent_of_the_mean_size": 1.0, "mean_absolute_difference_in_changes_between_members_as_percent_of_their_mean_size": 6.3}, "RPBE against r²SCAN+rVV10": {"on_each_member's_sign": {"agree": 3, "disagree": 0}, "on_each_pair's_order": {"agree": 1, "disagree": 2}, "mean_difference": -1.81, "mean_absolute_difference_as_percent_of_the_mean_size": 32.5, "mean_absolute_difference_in_changes_between_members_as_percent_of_their_mean_size": 237.5}}}]}